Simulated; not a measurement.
{"formula": "SrZrO3", "space_group": "Cmcm", "property": "surface energy and band edges", "of": {"face": "(1 1 0)", "terminations": ["2 O, with O at 0.92 Å beneath it as cut", "2 O, with O at 0.99 Å beneath it as cut"]}, "method": {"name": "r²SCAN on a slab, with HSE06 for the band edges that are marked so", "program": "dft", "known_error": "In our tests on ten faces, ionisation energies were on average 0.4 eV off in HSE06 and 0.8 in r²SCAN, and up to 1.1 and 1.7 too low (MgO), and seven faces' affinities 0.3 and 0.4 eV off on average, and up to 0.9 and 1.2; the surface energy is untested."}, "notes": ["The band edges are the crystal's own, and leave out the face's states in the gap, which either side may hold.", "The slab's two sides differ, so its energy and stress are their means, and any pair of numbers is in the order of the terminations.", "The slab is bare and stoichiometric. A learned potential (PET-OMat) chose its cut and starting positions, from which r²SCAN relaxed it, with its middle held. A reconstruction may have been missed.", "The remaining notes are on the crystal's structure and ground state.", "A real form can lie above another if it is made at high pressure or temperature. DFT can also misrank two forms, as r²SCAN puts rutile above anatase, and hcp Co above bcc.", "The gap in r²SCAN is typically 20 to 30% too narrow, by our tests."], "values": {"mean_surface_energy_J_per_m2": 1.3, "ionisation_energy_eV": [6.33, 6.27], "electron_affinity_eV": [2.23, 2.17], "ionisation_energy_hse06_eV": [7.01, 6.95], "electron_affinity_hse06_eV": [1.92, 1.86], "filled_surface_states_above_valence_top_eV": 0.34, "mean_tensile_surface_stress_averaged_over_directions_N_per_m": 1.3, "outer_atoms_move_out_from_slab_middle_A": [{"O": -0.31}, {"O": -0.32}]}, "structure": {"cell": {"a": 8.176, "b": 8.267, "c": 8.24}, "sites": [["Sr", "4c", 0, 0.0063, 0.25], ["Sr", "4c", 0, 0.5116, 0.25], ["Zr", "8d", 0.25, 0.25, 0], ["O", "8e", 0.2088, 0, 0], ["O", "8f", 0, 0.2882, 0.0443], ["O", "8g", 0.2036, 0.7453, 0.25]], "relaxed_in": "r²SCAN", "starting_structure": "a calculated one from the Materials Project", "slab": {"atoms": 60, "thickness_A": 17.4, "surface_cell": {"a": 5.81, "b": 8.24, "gamma": 90.0}}}, "ground_state": {"method": "r²SCAN", "program": "dft", "energy_above_hull_meV_per_atom": 7, "magnetic_order": "none"}, "notes_on_the_results": {"notes": ["The cut breaks 18.8 Sr–O (2.55 to 3.15 Å) and 8.3 Zr–O (2.09 to 2.10 Å) bonds per nm², besides 2.1 Sr–O (3.27 Å) contacts, for the two new faces together.", "The remaining notes are on the crystal's structure and ground state.", "The crystal lies 7 meV per atom above another structure of this formula, a measured one (COD 1528398) in space group Pnma."]}, "run_times": {"this_property": ["The learned potential PET-OMat, first guess at the structure, which DFT may not use (20 atoms): 8 s on 4 vCPUs (AMD EPYC).", "The learned potential PET-OMat, screening and relaxations of candidate slabs, 3 runs (at most 128 atoms): from 2.4 min (1 face) to 11 min (12 faces) on 16 vCPUs (AMD EPYC), summing to 16 min.", "r²SCAN single point, 9 runs (cell with vacuum): from 16 s (60 atoms, 9 k-points) to 36 s (100 atoms, 9 k-points) on 16 vCPUs, summing to 4.4 min.", "r²SCAN single point, 6 runs: from 13 s (20 atoms, 48 k-points) to 50 s (60 atoms, 4 k-points, cell with vacuum) on 4 vCPUs (AMD EPYC), summing to 3.0 min.", "r²SCAN relaxation in a fixed cell, 6 runs (cell with vacuum): from 22 s (40 atoms, 9 k-points, 6 steps) to 54 s (100 atoms, 4 k-points, 5 steps) on 16 vCPUs, summing to 3.5 min.", "r²SCAN single point with band energies, 3 runs (cell with vacuum): from 52 s (60 atoms, 16 k-points, bands at 24 k-points) to 1.9 min (100 atoms, 9 k-points, bands at 16 k-points) on 16 vCPUs, summing to 3.9 min.", "r²SCAN single point with band energies (20 atoms, 32 k-points, bands at 1 k-point): 12 s on 4 vCPUs (AMD EPYC).", "HSE06 single point with band energies (20 atoms, 32 k-points, bands at 1 k-point): 22 s on 16 vCPUs (AMD EPYC).", "HSE06 single point, 3 runs (cell with vacuum): from 5.2 min (40 atoms, 9 k-points) to 15 min (60 atoms, 4 k-points) on 16 vCPUs (AMD EPYC), summing to 28 min.", "Together these used 15 vCPU-hours.", "These runs were for 3 cuts of its faces together."]}}